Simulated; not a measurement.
{"formula": "Ba2MgAg4Sn3", "space_group": "P-4m2", "property": "orbital make-up of the electronic states", "method": {"name": "r²SCAN, with Löwdin's projections of the states", "program": "our DFT code", "known_error": "In our tests on 61 crystals, our DFT code and VASP agreed within 0.05 eV on a centre and 1 point on a share nine times in ten, but another choice of orbitals often changes a share by 10 to 60% of itself, and typically moves a centre by 0.1 eV, or by 0.3 for an early metal's d and 0.7 for a metal's p."}, "notes": ["Our DFT code projects the states on free atoms' orbitals, made orthogonal by Löwdin's method, and our own script averages over energy, so counts and shares are approximate.", "A shell's centre is the mean energy of the middle 80% of its filled states, over all its element's atoms, and its marks are the means around their 10% and 90% points. Its count includes its share of the bonds, so a formally empty shell has one too.", "Energies are from the Fermi level, and states are counted down to −12 eV, or −17 for Ba 5p, Sn 5s and Sn 5p. A shell may have gaps between its marks, so its centre is a mean and needn't be a level. Weight in a distant band can pull a mark far out, and the centre too.", "Densities of states are of both spins, and are converged to about 5%, except beside narrow peaks and in dips. Those at the Fermi level are averaged over about 0.1 eV, so beside a steep edge they take in its tail.", "The rest of the states lies in shells that aren't named, such as most elements' outer s, or in no orbital, as between the atoms. Most metals' empty p shells aren't projected on, so their neighbours' counts and shares take in part of that weight.", "The empty d shell of Ba is projected on for the shares, and not for the counts.", "The d shell of Ba is wide enough to take in part of the neighbours' states, so its weight at the Fermi level can be too high.", "These states are calculated without spin–orbit coupling, which would split Ba 5p and Sn 5p."], "values": {"filled_shells": {"Ba 5p": {"electrons_per_atom": 6.0, "centre_eV": -13.7, "lower_mark_eV": -13.8, "upper_mark_eV": -13.5}, "Ag 4d": {"electrons_per_atom": 9.8, "centre_eV": -5.04, "lower_mark_eV": -5.5, "upper_mark_eV": -4.3}, "Sn 5s": {"electrons_per_atom": 1.7, "centre_eV": -7.26, "lower_mark_eV": -8.4, "upper_mark_eV": -2.7}, "Sn 5p": {"electrons_per_atom": 3.6, "centre_eV": -2.07, "lower_mark_eV": -5.3, "upper_mark_eV": -0.4}}, "states_at_the_fermi_level_per_eV_per_atom": 0.4, "mean_states_per_eV_per_atom_in_ranges_from_the_fermi_level": {"−1.5 to 0 eV": 0.52, "−0.3 to 0 eV": 0.45, "0 to 0.3 eV": 0.46, "0 to 1.5 eV": 0.35}, "shares_at_the_fermi_level_percent": {"Sn 5p": 46, "Ba 5d": 27, "Ag 4d": 6, "Sn 5s": 3, "the rest": 18}, "states_at_the_fermi_level_per_eV_per_atom_of_its_element": {"Ba 5d": 0.53, "Ag 4d": 0.064, "Sn 5s": 0.035, "Sn 5p": 0.61}}, "structure": {"cell": {"a": 4.816, "c": 11.458}, "sites": [["Ba", "2g", 0, 0.5, 0.2601], ["Mg", "1a", 0, 0, 0], ["Ag", "1c", 0.5, 0.5, 0.5], ["Ag", "1d", 0, 0, 0.5], ["Ag", "2g", 0, 0.5, 0.8719], ["Sn", "1b", 0.5, 0.5, 0], ["Sn", "2g", 0, 0.5, 0.6288]], "relaxed_in": "r²SCAN", "starting_structure": "a calculated one from the Alexandria database"}, "ground_state": {"method": "r²SCAN", "program": "our DFT code", "energy_above_hull_meV_per_atom": 51, "magnetic_order": "none"}, "notes_on_the_results": {"notes": ["Within 1.5 eV of the Fermi level the density of states, per eV and atom and averaged over about 0.1 eV, is highest (0.72) at −0.75 eV. It stays above half of that from −1.78 to +0.72 eV, which reaches beyond those 1.5 eV. Within 1.5 eV of the Fermi level it is lowest (0.17) at +1.40 eV."]}, "run_times": {"this_property": ["Our DFT code, r²SCAN single point with density of states, 2 runs (10 atoms, 192 k-points, 1,176-point k-mesh for the density of states): 41 to 42 s each on 16 vCPUs (AMD EPYC).", "Of these, the runs added for the analysis of the shells (methods run: r²SCAN) used 11 vCPU-minutes.", "Of these, the runs added for the analysis of the Fermi level (methods run: r²SCAN) used 11 vCPU-minutes.", "A calculation may also rest on runs that weren't added for it."]}}